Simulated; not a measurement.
{"what": "Modifying a surface, as before an etch: added Br, on bare Cu(100)", "coverage": "4 Br atoms in the cell, which is 3.9 per nm², or 1/4 for each (1×1) cell of the unreconstructed face", "series": "The coverage changes, through 1, 4, 8, 12 and 16 in the cell.", "method": "Plane-wave PAW DFT in our DFT code, with a smooth cutoff centred on 570 eV, a Γ-centred 3×3 mesh, a dipole correction, and Gaussian smearing of 0.2 eV, extrapolated to zero. Slabs and gases were relaxed in r²SCAN+rVV10. RPBE and rev-vdW-DF2 are single points on the r²SCAN+rVV10 structures and lattice, and of those only rev-vdW-DF2 has dispersion. The cell keeps the untreated lattice, so a modified layer can be strained. Energies have no zero-point, thermal or spin–orbit terms, and none is a barrier. Each slab's energy had a search for lower electronic states, spin-polarised ones included. Each gas is the lowest of a few shapes, in each functional's own lowest spin, which needn't be the measured ground state.", "starting_surface": "Cu₈₀, over 101.4 Å². The slab was cut from the bulk crystal, with 5 atomic layers. The lowest 2 are held at the bulk's places.", "search": "Basin hopping with short anneals, on the learned potentials PET-MAD-XS and PET-MAD-S (1.6), which have no spin, tried 9,621 structures, with the added atoms on the surface, in its bonds and beneath it. The lowest structures with other added elements were also tried here, first on a learned potential. The surface's own atoms could move, but none was added or lost. A structure didn't count if a molecule had come off, if two like added atoms had bonded, if one lay among the held atoms, or if it stood over 6 Å above the starting top. DFT calculated 16 of them and relaxed 6, with PET-MAD-S choosing the optimiser's steps. DFT ranked them without spin, apart from the few that had a search for lower states. The lowest in this cell needn't be the real surface's form, nor one that it can reach.", "known_errors": "This kind's check against measurements passed for structures, and missed for energies and levels. In r²SCAN+rVV10, 25 bond lengths of adatoms on metals, Si and Ge were off by a mean 1.3% (0.03 Å), and the commonest site was right in all 30 layers, though for I on Ni(100) the lowest structure was a rebuilt one, and not the measured overlayer. It overbound H, O, Cl and I on metals by a mean 12% of the bond to the free atom (0.41 eV in 14 cases, against a mark of 8%), and by 28% in the four with a halogen. On those 14, rev-vdW-DF2 erred by 12% and RPBE by 5%. They take the lowest calculated coverage, which can be below the measured one. In r²SCAN+rVV10, eight changes of a work function, ionisation energy or electron affinity were off by a mean 38% (0.51 eV, against a mark of 25%), and 11 of 12 measured signs were right. The largest error was 87% (2.6 eV), for O on diamond, where the search found a rebuilt layer that the real surface needn't have. Against nine measured enthalpies of reactions among main-group gases, the bare electronic energies were off by a mean 2% (0.16 eV) in r²SCAN+rVV10, 8% in RPBE, 5% in rev-vdW-DF2 and 2% in HSE06. Against four of tungsten's fluorides, which also lack spin–orbit coupling, r²SCAN+rVV10 overbound by a mean 7% (0.9 eV). Removal energies haven't been checked against measurements, and aren't etch rates. They can jump by several eV between coverages, with how well the hole heals. Of about 1,600 whose remaining atoms another calculation also reached, a fifth were over 10% lower with the rest in its lowest known form. RPBE's removal energies can be far below the others'. In one test each on Si, TiN and HfO₂, relaxing the slabs in RPBE at its own volume raised them by 1, 5 and 19% (up to 0.65 eV), which closed under a fifth of that difference. A second search, twice as hard and from another seed, ended over 0.05 eV a cell above or below the first in 3 of 78 plain overlayers, and in 33 of 76 rebuilt layers. Those 33 differed by a median 3% of the mean reaction energy (0.04 eV), and four by over 10%. On the same structures and one k-point, VASP differed from our DFT code by a mean 0.7% in both 173 reaction energies (0.01 eV) and 100 removal energies (0.03 eV).", "lowest_structure_in_r²SCAN+rVV10": "The added atoms lie on the surface, and break none of its back bonds.", "reaction_energies_eV (negative is downhill)": [{"reaction": "1/2 Br₂(g) → Br(surface)", "mean_from_the_starting_surface": {"r²SCAN+rVV10": -2.4, "RPBE": -1.55, "rev-vdW-DF2": -2.02}, "methods_on_its_sign": "they agree", "mean_from_1_to_4_in_the_cell": {"r²SCAN+rVV10": -2.41, "RPBE": -1.56, "rev-vdW-DF2": -2.03}}, {"reaction": "Br(g) → Br(surface)", "mean_from_the_starting_surface": {"r²SCAN+rVV10": -3.57, "RPBE": -2.67, "rev-vdW-DF2": -3.26}, "methods_on_its_sign": "they agree"}, {"reaction": "HBr(g) → Br(surface) + 1/2 H₂(g)", "mean_from_the_starting_surface": {"r²SCAN+rVV10": -1.88, "RPBE": -1.07, "rev-vdW-DF2": -1.57}, "methods_on_its_sign": "they agree"}], "taking_off_an_atom": {"about": "The energy to take one atom of the surface into the gas, alone or with ligands from within 5 Å. PET-MAD-S ranked up to 12 unlike atoms that have enough within that reach, mostly with only their own and the nearest others, and DFT relaxed what the easiest of those left behind. That had no further search, so each value is an upper bound on its reaction's energy in this cell. A lone atom was taken from a modified site. Bonds and moves are net changes, since a like atom can drop into the hole. Only these products were tried.", "from_this_surface": [{"leaves_as": "Cu(g)", "its_unpaired_electrons_in_r²SCAN+rVV10": 1, "energy_eV": {"r²SCAN+rVV10": 4.58, "RPBE": 3.22, "rev-vdW-DF2": 3.94}, "methods_on_the_sign": "they agree", "bonds_cut": {"Cu–Cu": 8, "Cu–Br": 1}, "atoms_tried": 1, "largest_move_of_the_rest_Å": 0.11}, {"leaves_as": "CuBr(g)", "its_unpaired_electrons_in_r²SCAN+rVV10": 0, "energy_eV": {"r²SCAN+rVV10": 4.71, "RPBE": 2.88, "rev-vdW-DF2": 3.97}, "methods_on_the_sign": "they agree", "bonds_cut": {"Cu–Cu": 8, "Cu–Br": 3}, "its_ligands": "It had 1 of its 1 ligand already.", "atoms_tried": 1, "largest_move_of_the_rest_Å": 0.09}, {"leaves_as": "CuBr₂(g)", "its_unpaired_electrons_in_r²SCAN+rVV10": 1, "energy_eV": {"r²SCAN+rVV10": 5.47, "RPBE": 3.18, "rev-vdW-DF2": 4.64}, "methods_on_the_sign": "they agree", "bonds_cut": {"Cu–Cu": 8, "Cu–Br": 7}, "its_ligands": "It had 1 of its 2 ligands, and took 1 from other atoms.", "atoms_tried": 1, "largest_move_of_the_rest_Å": 0.07}], "from_the_starting_surface": [{"leaves_as": "Cu(g)", "its_unpaired_electrons_in_r²SCAN+rVV10": 1, "energy_eV": {"r²SCAN+rVV10": 4.73, "RPBE": 3.5, "rev-vdW-DF2": 4.13}, "methods_on_the_sign": "they agree", "bonds_cut": {"Cu–Cu": 8}, "atoms_tried": 1, "largest_move_of_the_rest_Å": 0.03}]}, "the_modified_layer": {"about": "All in r²SCAN+rVV10, as means over each group. For the surface's own atoms, two numbers are the values before and after the modification. Bonds are judged by distance. A back bond joins two of the starting surface's atoms, other than H and terminal groups, and counts as broken once it's 25% longer or another atom has gone into it. ICOHP (more negative for a stronger covalent bond, and not a bond energy) and the bond order ICOBI come from our DFT code's own, still provisional projection, and compare only between bonds of the same elements. Bader's charges are left out where their basins are in doubt. Löwdin's depend on the projection, and show only trends.", "added_atoms": [{"atoms": "4 Br, bonded to 4 Cu", "height_over_those_Å": 1.84, "Bader_charge_e": -0.47, "Löwdin_charge_e": -0.43, "Br–Cu": {"length_Å": 2.571, "ICOHP_eV": -0.92, "ICOBI": 0.14}}], "lowest_and_highest_added_atom_over_the_starting_top_Å": [1.86, 1.86], "mean_distance_to_the_nearest_like_added_atom_Å": {"Br": 5.03}, "the_surface's_atoms": [{"atoms": "16 Cu, bonded to 1 Br of the added atoms", "rise_Å": 0.02, "Bader_charge_e": [-0.02, 0.1], "change_of_Löwdin_charge_e": 0.12, "back_bonds_an_atom": {"before": 8.0, "kept": 8.0}, "kept_back_bonds": {"to": "Cu", "length_Å": [2.499, 2.509], "ICOHP_eV": [-0.91, -0.87], "ICOBI": [0.129, 0.121]}}], "broken_back_bonds_in_the_cell": 0}, "levels_eV": {"work_function_before_and_after": {"r²SCAN+rVV10": [4.59, 4.78], "RPBE": [4.34, 4.54], "rev-vdW-DF2": [4.76, 4.89]}, "its_change": {"r²SCAN+rVV10": 0.18, "RPBE": 0.2, "rev-vdW-DF2": 0.13}}, "other_structures": {"others_that_r²SCAN+rVV10_relaxed_to_within_0.01_to_0.2_eV_a_cell": 4, "some_with_other_sites_or_bonds (which needn't be the next lowest)": [{"r²SCAN+rVV10_energy_above_this_one_eV_a_cell": 0.83, "added_atoms": "2 Br bonded to 3 Cu; 2 Br bonded to 4 Cu. Broken bonds of the surface's own: 8. New ones: 4."}]}, "structure": {"about": "Relaxed in r²SCAN+rVV10, in Cartesian Å, and without its 32 deepest atoms.", "cell": [[10.07, 0.0, 0.0], [0.0, 10.07, 0.0], [0.0, 0.0, 27.0]], "added": ["Br 5.04 5.03 10.94", "Br 10.07 10.07 10.94", "Br 5.03 10.07 10.94", "Br 10.07 5.03 10.94"], "others": ["Cu 8.80 3.77 9.11", "Cu 6.30 8.80 9.11", "Cu 1.27 3.77 9.11", "Cu 1.27 8.80 9.11", "Cu 3.76 8.80 9.11", "Cu 6.31 3.76 9.11", "Cu 8.80 8.80 9.11", "Cu 3.77 3.77 9.11", "Cu 6.30 6.30 9.11", "Cu 8.80 6.31 9.10", "Cu 1.27 1.27 9.10", "Cu 8.80 1.27 9.10", "Cu 3.77 1.27 9.10", "Cu 6.30 1.27 9.10", "Cu 3.76 6.30 9.10", "Cu 1.27 6.30 9.10", "Cu 7.55 7.55 7.40", "Cu 2.52 2.52 7.40", "Cu 7.55 2.52 7.40", "Cu 2.52 7.55 7.40", "Cu 5.03 7.55 7.34", "Cu 0.00 2.52 7.34", "Cu 7.55 5.03 7.34", "Cu 2.52 10.07 7.34", "Cu 7.55 10.07 7.34", "Cu 2.52 5.03 7.34", "Cu 5.04 2.52 7.34", "Cu 10.07 7.55 7.34", "Cu 0.00 5.04 7.31", "Cu 5.04 5.03 7.31", "Cu 5.04 10.07 7.31", "Cu 10.07 0.00 7.31", "Cu 3.77 6.30 5.56", "Cu 3.77 8.81 5.56", "Cu 6.30 6.30 5.56", "Cu 6.30 1.26 5.56", "Cu 8.81 6.30 5.56", "Cu 8.81 8.81 5.56", "Cu 8.81 1.26 5.56", "Cu 1.26 6.30 5.56", "Cu 1.26 1.26 5.56", "Cu 3.77 3.77 5.56", "Cu 3.77 1.26 5.56", "Cu 6.30 3.77 5.56", "Cu 6.30 8.81 5.56", "Cu 8.81 3.77 5.56", "Cu 1.26 3.77 5.56", "Cu 1.26 8.81 5.56"]}, "run_times": ["r²SCAN+rVV10 relaxation of the starting surface in our DFT code, with other functionals' single points (80 atoms): 1,246 s on 16 vCPUs (AMD EPYC).", "r²SCAN+rVV10 relaxations of a gas in our DFT code, with other functionals' single points, 7 runs (1 to 3 atoms): 29 to 1,428 s each on 8 vCPUs (AMD EPYC, Intel Xeon).", "relaxations with the treatment undone, on the learned potential PET-MAD-S (1.6): 137 s on 32 vCPUs (Intel Xeon).", "r²SCAN+rVV10 relaxations of the surfaces that products leave behind, in our DFT code, with other functionals' single points, 2 runs (79 to 83 atoms): 640 to 3,935 s each on 32 vCPUs (AMD EPYC, Intel Xeon).", "basin hopping on the learned potentials PET-MAD-XS and PET-MAD-S (1.6), 2 runs (84 atoms): 501 to 535 s each on 16 vCPUs (AMD EPYC).", "r²SCAN+rVV10 relaxations of a coverage's candidates in our DFT code, with other functionals' single points (84 atoms): 2,480 s on 32 vCPUs (Intel Xeon).", "relaxations with a learned potential, and not DFT (84 atoms): 1 s on one shared H100."]}